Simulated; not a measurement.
{"formula": "Li4RuSbO6", "space_group": "C2", "property": "effective masses", "method": {"name": "r²SCAN without spin–orbit coupling or phonons, as the bare bands' conductivity masses, averaged over each edge's carriers at 300 K", "program": "The DFT code and BoltzTraP2 26.3.1"}, "notes": ["A carrier's mass is the harmonic mean over directions.", "The distance to the next band is the least at one k-point, among the states within 0.1 eV of the edge.", "Spin–orbit coupling on its heavy atoms can change the masses markedly.", "The moments are held in their order, which a real crystal may have lost at 300 K. Another order, even of nearly the same energy, can halve or double a heavy mass.", "Values are capped at 50 mₑ. A heavier mass is only rough, and the interpolation's noise can make it far too light.", "The remaining notes are on the crystal's structure and ground state.", "The magnetic orders were compared without spin–orbit coupling, which is strong on Ru, and can change which is lowest.", "r²SCAN can choose the wrong magnetic order, or give one to a crystal that really has none."], "caution": "Some of these results are doubtful; see the notes after them.", "structure": {"cell": {"a": 5.25, "b": 8.98, "c": 5.124, "beta": 110.16}, "sites": [["Li", "2a", 0, 0, 0], ["Li", "2a", 0, 0.3185, 0], ["Li", "2a", 0, 0.6849, 0], ["Li", "2b", 0, 0.1678, 0.5], ["Ru", "2b", 0, 0.8356, 0.5], ["Sb", "2b", 0, 0.4986, 0.5], ["O", "4c", 0.2299, 0.6612, 0.7344], ["O", "4c", 0.2422, 0.3431, 0.7372], ["O", "4c", 0.2431, 0.4914, 0.2719]], "relaxed_in": "r²SCAN", "starting_structure": "a calculated one from the Open Quantum Materials Database"}, "values": {"electron_mass_mₑ": 33, "electron_masses_by_direction_mₑ": {"along b": 13, "along a": "over 50", "normal to the ab plane": "over 50"}, "electron_density_of_states_mass_mₑ": 24, "effective_density_of_conduction_states_at_300_K_per_cm3": 3e+21, "distance_to_the_next_conduction_band_of_its_spin_eV": 1.52, "hole_mass_mₑ": 13, "hole_masses_by_direction_mₑ": {"at 2° from a": 4.9, "at 2° from the normal to the ab plane": "over 50", "along b": "over 50"}, "hole_density_of_states_mass_mₑ": 14, "effective_density_of_valence_states_at_300_K_per_cm3": 1.3e+21, "distance_to_the_next_valence_band_of_its_spin_eV": 0.15}, "ground_state": {"method": "r²SCAN", "program": "dft", "energy_above_hull_meV_per_atom": 28, "magnetic_order": "antiferromagnetic"}, "notes_on_the_results": {"notes": ["Electrons: 13.1 mₑ along b, 81 along a and 1100 normal to the ab plane, with a harmonic mean of 33.4. Their density-of-states mass, with all bands and valleys, is 24.1 mₑ. At the edge's own wavevector, the next band of its spin lies 1.89 eV higher. Among the states within 0.1 eV of the edge, that vertical distance falls to about 1.52 eV.", "Holes: 4.93 mₑ at 2° from a, 62 at 2° from the normal to the ab plane and 170 along b, with a harmonic mean of 13.3. Their density-of-states mass, with all bands and valleys, is 13.7 mₑ. At the edge's own wavevector, the next band of its spin lies 0.35 eV lower. Among the states within 0.1 eV of the edge, that vertical distance falls to about 0.15 eV.", "The gap of these bands, 0.71 eV, is well under HSE06's, 2.28, so their edges may be other states than the real ones, or have other shapes.", "The magnetic cell is twice as large as the crystal's primitive cell. That folds the bands, so the next band can be the same one, brought from another wavevector.", "The remaining notes are on the crystal's structure and ground state.", "Without a U, the gap in r²SCAN of a compound with moments on an open d shell can be several times too narrow."], "on_the_method": {"known_error": "We have no test on magnets or on bands as narrow as its electrons' and holes', whose masses depend strongly on the functional, and whose real carriers often hop as small polarons."}}, "run_times": {"this_property": ["r²SCAN single point with band energies, 5 runs (24 atoms, 196 k-points, spin-polarised): from 15 s (bands at 1 k-point) to 2.0 min (bands at 320 k-points) on 16 vCPUs (Intel Xeon), summing to 6.6 min.", "BoltzTraP2, band interpolation and Boltzmann transport (24 atoms, 8 bands, 330 irreducible k-points): 5 s on 4 vCPUs (Intel Xeon).", "Together these used 1.8 vCPU-hours."]}}